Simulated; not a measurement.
{"formula": "TiTaCr", "space_group": "Amm2", "property": "relaxed structure and formation energy", "method": {"name": "r²SCAN", "program": "dft", "known_error": "On magnetic metals in our tests, it missed measured formation enthalpies by 0.08 eV per atom and volumes by 2% on average. Its competing phases and elements may have used any of our builds. Put on one zero, their energies agreed within 0.13 meV per atom in nine of ten, but about one magnetic run in fifty ended in another state."}, "notes": ["A learned potential took the relaxation's first steps, and DFT finished it. No distortion of lower symmetry was looked for, except any that an order of spins or orbitals brings, so the crystal may be unstable against one.", "The values with spin–orbit coupling rest on a further run, with no atom moved and the spins started along c. All the others leave it out.", "The hull is built from a list of measured and predicted phases of these elements, in the same method. Most of those were relaxed by a learned potential and then loosely by DFT, which in a few left the potential's cell as it was.", "In our tests the cohesive energies of 22 transition metals missed by 0.4 eV per atom on average, and a compound carries its elements' errors in proportion.", "The states at the Fermi level are averaged over about 0.1 eV.", "A label such as Ti1 counts that element's sites, in the structure's order.", "The formation energy is relative to ω-Ti (lower in r²SCAN than its usual form), bcc Ta and antiferromagnetic bcc Cr.", "Our list of phases has no other structure of this formula, so none was compared.", "r²SCAN puts the magnetic metals Cr, Fe and Co too low in energy beside many of their compounds, so one that has been made can seem unstable, most of all where that element is among its competing phases. In our tests, the formation energies of CoSb, Co₂P, Zr₂Co, HfCo₂, FeGe, FeSi and Cr₃Si lay about 0.1 to 0.2 eV per atom above measured ones, but those of Pt's alloys with Cr or Fe (CrPt₃, FePt, FePt₃ and Fe₃Pt) lay about as far below.", "r²SCAN can give a metal moments that are too large, or that the real one lacks, and can choose the wrong order."], "caution": "Some of these results are doubtful; see the notes after them.", "values": {"formation_energy_eV_per_atom": 0.089, "energy_above_hull_meV_per_atom": 93, "cohesive_energy_eV_per_atom": 5.29, "band_gap_eV": 0.0, "states_at_fermi_level_per_eV_per_atom": 0.57, "unenhanced_sommerfeld_coefficient_mJ_per_K2_per_mol_of_atoms": 1.33, "density_g_per_cm3": 9.95, "volume_Å3_per_atom": 15.62, "magnetic_order": "ferrimagnetic", "kind_of_order_is_decided_in_this_method": false, "net_moment_μB_per_formula_unit": 0.64, "formation_energy_with_spin_orbit_eV_per_atom": 0.087, "band_gap_with_spin_orbit_eV": 0.0, "states_at_fermi_level_with_spin_orbit_per_eV_per_atom": 0.59, "dimensions_of_bonding": 3, "is_polar": true, "nearest_neighbours_Å": {"Cr–Cr": 2.44, "Ti–Cr": 2.45, "Ta–Cr": 2.88}, "neighbours": {"Ti1": "4 Cr (3 at 2.55 and 1 at 2.57 Å), 2 Ti at 2.67 Å and 6 Ta at 2.92 to 3.01 Å [icosahedron]", "Ti2": "2 Cr at 2.45 and 2.58 Å, 4 Ti (1 at 2.46, 1 at 2.65 and 2 at 2.67 Å) and 6 Ta (2 at 3.02, 2 at 3.07 and 2 at 3.08 Å) [icosahedron]", "Ta1": "5 Cr (3 at 2.88 and 2 at 3.08 Å), 7 Ti at 2.95 to 3.07 Å and 4 Ta (1 at 3.06, 2 at 3.12 and 1 at 3.44 Å)", "Ta2": "7 Cr at 2.91 to 3.12 Å, 5 Ti (1 at 2.92, 2 at 3.01 and 2 at 3.08 Å) and 4 Ta (1 at 2.95, 1 at 3.06 and 2 at 3.12 Å)", "Cr1": "6 Ti (2 at 2.45, 2 at 2.57 and 2 at 2.58 Å) and 6 Ta (4 at 3.08 and 2 at 3.12 Å) [icosahedron]", "Cr2 and Cr3": "4 Cr at 2.44 to 2.66 Å, 2 Ti at 2.55 Å and 6 Ta at 2.88 to 2.95 Å [icosahedron]"}, "lowest_mixture_of_other_formulas": [{"formula": "Ta", "space_group": "P-42_1m", "share_of_atoms": 0.333, "formation_energy_eV_per_atom": -0.01, "lies_below_the_elements_reference": true, "structure_is_from": "the Materials Project"}, {"formula": "Cr", "share_of_atoms": 0.333}, {"formula": "Ti", "share_of_atoms": 0.333}], "energy_above_that_mixture_meV_per_atom": 93}, "structure": {"cell": {"a": 8.459, "b": 5.114, "c": 8.665}, "sites": [["Ti", "4c", 0.2565, 0, 0], ["Ti", "4d", 0, 0.241, 0.4045], ["Ta", "4c", 0.2033, 0, 0.6619], ["Ta", "4c", 0.3255, 0, 0.3301], ["Cr", "2a", 0, 0, 0.16], ["Cr", "2b", 0.5, 0, 0.8258], ["Cr", "4e", 0.5, 0.24, 0.5831]], "relaxed_in": "r²SCAN", "before_relaxation": {"source": "a calculated one from the Alexandria database", "space_group": "Amm2", "cell": {"a": 8.449, "b": 5.115, "c": 8.574}, "sites": [["Ti", "4c", 0.2572, 0, 0], ["Ti", "4d", 0, 0.2408, 0.4078], ["Ta", "4c", 0.2008, 0, 0.6637], ["Ta", "4c", 0.3238, 0, 0.3307], ["Cr", "2a", 0, 0, 0.1597], ["Cr", "2b", 0.5, 0, 0.8266], ["Cr", "4e", 0.5, 0.2411, 0.5831]]}}, "notes_on_the_results": {"notes": ["The magnetic order is undecided, since the lowest states are too close to rank with confidence."]}, "run_times": {"relaxation_and_ground_state": ["The learned potential PET-OMat, first guess at the structure, which DFT may not use (12 atoms): 7 s on 4 vCPUs (AMD EPYC).", "r²SCAN single point (12 atoms, 48 k-points, spin-polarised): 2.5 min on 4 vCPUs (Intel Xeon).", "r²SCAN single point, 3 runs (spin-polarised, light settings): from 36 s (12 atoms, 240 k-points) to 5.7 min (12 atoms, 256 k-points) on 16 vCPUs (Intel Xeon), summing to 8.1 min.", "r²SCAN relaxation, 5 runs (spin-polarised): from 30 s (12 atoms, 180 k-points, 10 steps) to 3.5 min (24 atoms, 240 k-points, 6 steps) on 16 vCPUs, summing to 7.9 min.", "r²SCAN single point (12 atoms, 256 k-points, light settings): 21 s on 4 vCPUs (AMD EPYC).", "r²SCAN single point, 21 runs (spin-polarised): from 9 s (12 atoms, 256 k-points, light settings) to 3.7 min (24 atoms, 240 k-points) on 16 vCPUs, summing to 21 min.", "r²SCAN single point with band energies (12 atoms, 480 k-points, bands at 222 k-points, spin-polarised): 61 s on 16 vCPUs (Intel Xeon).", "r²SCAN single point with density of states (12 atoms, 108 k-points, 864-point k-mesh for the density of states, spin-polarised): 85 s on 16 vCPUs (Intel Xeon).", "r²SCAN+SOC single point with density of states (12 atoms, 108 k-points, 864-point k-mesh for the density of states): 2.2 min on 16 vCPUs (Intel Xeon).", "Together these used 11 vCPU-hours."]}}